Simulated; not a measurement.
{"formula": "Ba4NiPd", "space_group": "C2/c", "property": "one free layer's structure and bands, and the energy to peel it off the crystal", "method": {"name": "r²SCAN+rVV10", "program": "dft", "known_error": "In our tests its exfoliation energies lay within the wide scatter of measurements for three crystals and 35% under the one measurement for a fourth, and of gapless layers only graphene has been compared, whose work function it put 0.3 eV too low."}, "notes": ["Energies are for each Å² that the layer has in the crystal.", "The layer's values leave out spin–orbit coupling.", "The layer was relaxed with about 14 Å of vacuum between its images, keeping its symmetry, and wasn't tested for distortions or unstable vibrations. Its cell is converged to about 0.3% by its stress, with any steps made between relaxations in fixed cells.", "The space group and the ground state are the bulk crystal's, as are the sizes of the errors in the later notes, though their warnings about the method hold for the layer too."], "caution": "Some of these results are doubtful; see the notes after them.", "structure": {"free_layer": {"layer_group_in_its_standard_setting": "p112/a", "cell": {"a": 7.55, "b": 7.563, "gamma": 106.67}, "columns": ["element", "x", "y", "height_Å"], "atoms": [["Ba", 0.5081, 0.7541, -3.39], ["Ba", 0.9919, 0.2459, -3.39], ["Ba", 0.5019, 0.2443, -0.882], ["Ba", 0.9981, 0.7557, -0.882], ["Ba", 0.0019, 0.2443, 0.882], ["Ba", 0.4981, 0.7557, 0.882], ["Ba", 0.0081, 0.7541, 3.39], ["Ba", 0.4919, 0.2459, 3.39], ["Ni", 0.75, 0.0, -1.407], ["Ni", 0.25, 0.0, 1.407], ["Pd", 0.25, 0.5, -1.386], ["Pd", 0.75, 0.5, 1.386]], "relaxed_in": "r²SCAN+rVV10"}, "bulk_crystal": {"cell": {"a": 9.109, "b": 17.846, "c": 7.741, "beta": 125.95}, "sites": [["Ba", "8f", 0.2439, 0.1834, 0.2498], ["Ba", "8f", 0.2448, 0.0527, 0.7436], ["Ni", "4e", 0, 0.0734, 0.25], ["Pd", "4e", 0, 0.5715, 0.25]], "relaxed_in": "r²SCAN+rVV10", "starting_structure": "a calculated one from the Alexandria database"}}, "values": {"exfoliation_energy_meV_per_Å2": 36.5, "exfoliation_energy_meV_per_atom": 174, "layer_band_gap_eV": 0.0, "layer_states_at_fermi_level_per_eV_per_atom": 0.61, "layer_work_function_eV": 2.36, "layer_magnetic_order": null, "layer_thickness_between_outermost_nuclei_Å": 6.78, "layer_strain_when_freed_percent": {"least": -3.3, "greatest": -0.9}, "layer_spacing_in_the_crystal_Å": 8.92, "shortest_contact_between_layers_Å": 4.49}, "ground_state": {"method": "r²SCAN+rVV10", "program": "dft", "energy_above_hull_meV_per_atom": 90, "magnetic_order": "ferromagnetic", "kind_of_order_is_decided_in_this_method": false}, "notes_on_the_results": {"notes": ["Those differ slightly, which adds to the error of any difference between the runs, and can by itself fail a check.", "The crystal's moments died in the free layer, and its values are without them. But its runs passed through a lower state on the way, so it may well be magnetic, and no order is given.", "The shortest contact between the crystal's layers is Ba–Ba, which may be partly a chemical bond, unlike those in the van der Waals crystals of our tests.", "The remaining notes are on the crystal's structure and ground state.", "The magnetic order is undecided, since no order with opposed spins was tried. DFT often gives a metal weak moments that the real one lacks, so this one's may not be real."]}, "run_times": {"this_property": ["r²SCAN+rVV10 single point, 5 runs (12 atoms, 392 k-points, spin-polarised): 1.8 to 4.4 min each on 16 vCPUs, summing to 17 min.", "r²SCAN+rVV10 single point, 5 runs (12 atoms, cell with vacuum): from 36 s (64 k-points) to 9.8 min (49 k-points, spin-polarised) on 16 vCPUs, summing to 22 min.", "r²SCAN+rVV10 relaxation in a fixed cell, 6 runs (12 atoms, 49 k-points, cell with vacuum): from 68 s (3 steps) to 4.0 min (5 steps) on 16 vCPUs, summing to 12 min.", "r²SCAN+rVV10 single point with band energies (12 atoms, 64 k-points, bands at 110 k-points, cell with vacuum): 64 s on 16 vCPUs (AMD EPYC).", "Together these used 14 vCPU-hours."]}}